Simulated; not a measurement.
{"formula": "Ba3U2SnS9", "space_group": "P-3m1", "property": "Bader charges", "method": {"name": "r²SCAN+rVV10, with Bader's analysis of the density", "program": "our DFT code", "known_error": "In our tests on over 100 crystals, our DFT code's and VASP's mean charges of an element differed by 0.01 e in the median, and by about 0.3 e at most, in perchlorates, where our DFT code's match a calculation with all the electrons."}, "notes": ["A Bader charge is not an oxidation state: in a salt it's usually smaller, and in an alloy it also counts how the atoms share the space.", "Our own script averages the atoms' charges, and gives any maximum of the density on a bond between two like atoms of a non-metal or metalloid to those atoms.", "The values leave out spin–orbit coupling.", "The remaining notes are on the crystal's structure and ground state.", "A partly filled 5f shell has several states in r²SCAN, and a calculation can end in one that is up to 0.1 eV per atom above the lowest, with another gap and another ranking of the magnetic orders.", "The ground state's moments on uranium are the spins alone, without the orbital moments that spin–orbit coupling brings. The real moments on uranium, and their order, may be quite different, or they may vanish.", "r²SCAN puts the filled 5f levels of uranium too high and the empty ones too low, so the real gap may be much wider than r²SCAN's.", "With spin–orbit coupling a gap in r²SCAN+rVV10 is usually too narrow, so it needn't be nearer the real one than the gap without.", "r²SCAN+rVV10 can choose the wrong magnetic order, or give one to a crystal that really has none."], "structure": {"cell": {"a": 7.304, "c": 8.958}, "sites": [["Ba", "1a", 0, 0, 0], ["Ba", "2d", "1/3", "2/3", 0.3416], ["U", "2d", "1/3", "2/3", 0.8272], ["Sn", "1b", 0, 0, 0.5], ["S", "3e", 0.5, 0, 0], ["S", "6i", 0.1664, 0.8336, 0.6663]], "relaxed_in": "r²SCAN+rVV10", "starting_structure": "a calculated one from the Alexandria database"}, "values": {"mean_charges_e": {"Ba": 1.6, "U": 2.08, "Sn": 1.48, "S": -1.16}, "mean_basin_volumes_Å3": {"Ba": 29.7, "U": 17.9, "Sn": 15.5, "S": 30.4}}, "ground_state": {"method": "r²SCAN+rVV10", "program": "our DFT code", "energy_above_hull_meV_per_atom": 91, "magnetic_order": "antiferromagnetic"}, "notes_on_the_results": {"notes": ["The remaining notes are on the crystal's structure and ground state.", "Against the structure on which the magnetic orders were first compared, the lowest one's relaxation shifts atoms by up to 0.13 Å."]}, "run_times": {"this_property": ["Our DFT code, r²SCAN+rVV10 single point with Bader charges (15 atoms, 5×5×5 k-mesh, spin-polarised): 1.8 min on 16 vCPUs (Intel Xeon)."]}}